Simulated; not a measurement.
{"formula": "Cd2ZnS3", "space_group": "Imm2", "property": "point defect", "of": {"defect": "Cd on Zn's site"}, "method": {"name": "r²SCAN supercell at one k-point, searched from several starting structures in PBEsol, corrected for its size, and set against HSE06's band edges", "program": "VASP 6.6.1, with our DFT code for the band edges and the permittivity, and pydefect 0.10.1 for the correction"}, "notes": ["Charges from +2 to −2 were calculated, in a supercell of 48 atoms whose images lie 9.9 Å apart. There, at one mean-value k-point, away from Γ, VASP relaxed 17 defect structures with PBEsol, and then, with r²SCAN, the best at each charge that the defect held. A relaxation stops, often at its first step in the second functional, once it is predicted to gain under 4 meV more in the first or 8 meV in the second, and that gain is counted. One that runs out of steps may have up to 50 meV left. The size correction (after Kumagai and Oba) uses a static permittivity of 8.9 to 9.2 by axis.", "An electron that might trap itself beside it wasn't sought. Only the nearest neighbours are listed, so longer bonds may be left out.", "The remaining notes are on the crystal's structure and ground state.", "The gap in r²SCAN is typically 20 to 30% too narrow, by our tests."], "structure": {"cell": {"a": 4.013, "b": 12.119, "c": 5.743}, "sites": [["Cd", "4d", 0, 0.3368, 0], ["Zn", "2a", 0, 0, 0.0013], ["S", "2b", 0, 0.5, 0.7219], ["S", "4d", 0, 0.1578, 0.7689]], "relaxed_in": "r²SCAN", "starting_structure": "a calculated one from the Alexandria database"}, "values": {"host_band_gap_eV": 2.37, "stable_charges": [0], "transition_levels": [], "formation_energy_with_fermi_level_at_valence_band_top_eV": {"+2": 0.82, "0": 0.04}, "formation_energy_with_fermi_level_in_mid_gap_eV": 0.04, "growth_for_these_energies": {"favours_the_defect": "most", "chemical_potentials_from_elements_at_0_K_eV": {"Cd": 0.0, "Zn": -0.34}, "in_equilibrium_with": ["the phases into which the crystal would decompose, in its place", "solid CdS from the Materials Project", "solid ZnS from the Materials Project"]}}, "ground_state": {"method": "r²SCAN", "program": "our DFT code", "energy_above_hull_meV_per_atom": 12, "magnetic_order": "none"}, "notes_on_the_results": {"notes": ["Aligned by the mean electrostatic potential, HSE06's valence-band top lies 0.40 eV below r²SCAN's, and its conduction-band bottom 0.20 eV above r²SCAN's, whose gap is 1.76 eV with the supercell's settings. Unless it is said below, a deep level stays put while those edges move, so its depth changes by that edge's shift.", "The defect is neutral at every Fermi level, with no level in the gap. No positive state was found to be stable in the gap (though the crossing (+2/0) lies only 0.39 eV inside the valence band).", "At a charge of 0, it has 4 S at 2.50 to 2.53 Å, where Zn had 4 S at 2.33 to 2.37 Å.", "At a charge of +2 it or the atoms near it can rearrange, but the best such structure that was found misses being stable by 0.78 eV where it comes nearest: it has 4 S at 2.42 to 2.66 Å, where Zn had 4 S at 2.33 to 2.37 Å, and lies 0.6 Å off the site, and 2 S atoms have moved 0.9 to 1.0 Å off their sites, and two S have formed a bond of 2.12 Å.", "These energies put the crystal 12 meV per atom above its competing phases of other formulas, which is within the functional's error, so it is taken as level with them, which narrows the chemical potentials' range or fixes them."], "on_the_method": {"known_error": "This sort of defect wasn't checked systematically, but donors' levels deeper than 0.1 eV were 0.4 eV from measured ones on average, and anion vacancies' 0.6 eV; formation energies were 0.5 eV off for Schottky and Frenkel pairs, nearly all in halides, and a like calculation of neutral oxygen vacancies was 0.8 eV off."}}, "run_times": {"this_property": ["Our DFT code, r²SCAN single point (6 atoms, 64 k-points): 4 s on 4 vCPUs (Intel Xeon 6975P-C).", "Our DFT code, HSE06 single point (6 atoms, 72 k-points): 13 s on 16 vCPUs (AMD EPYC).", "Our DFT code, r²SCAN single point with band energies (6 atoms, 135 k-points, bands at 4 k-points): 7 s on 4 vCPUs (Intel Xeon 6975P-C).", "Our DFT code, r²SCAN DFPT Γ-point phonons, permittivity and Born charges with their ground state (6 atoms, 120 k-points, 540-point k-mesh for the density and further k-points of its own for the field's response): 2.2 min on 4 vCPUs (Intel Xeon 6975P-C).", "pydefect, finite-size charge corrections, 18 runs: 1 to 2 s each on 4 vCPUs (AMD EPYC), summing to 31 s.", "Its runs, timed or not, include those on the perfect crystal, and any on an element, but not those behind its hull of competing phases."]}}